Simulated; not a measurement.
{"formula": "MoRuRhIr", "space_group": "Pmmm", "property": "optical response and colour of a metal", "method": {"name": "r²SCAN", "program": "dft", "known_error": "In our tests on 21 metals, its reflectance near 633 nm missed the measured one by 4 percentage points in the median, but by 19 to 28 in copper, TiN and AuAl₂, and in an earlier test by 38 in VN."}, "notes": ["The spectrum is that of independent particles, without local fields or spin–orbit coupling. The free electrons' damping isn't calculated, but taken as 0.1 eV. The transitions between bands are smeared by 0.1 eV, and their lifetimes, which would smooth peaks and dips, are left out.", "A reflectance is a flat surface's at normal incidence, and the colour is that of its mirror reflection in daylight. They and ε are means over polarisations. The film is free-standing and has that mean ε, and the sunlight is AM1.5G. The sphere is far smaller than the wavelength, and a value for a range is a mean over photon energy. The dip is the lowest clear local minimum from 390 to 750 nm, and its place is only rough.", "The lowest plasmon is taken as the first energy at which ε₁ rises through zero with an ε₂ under 2, or under 5 if that zero is sharp. The strongest peak of energy loss can lie far higher. Over 8 eV ε₁ often grazes zero, so the plasmon can be many eV wide, and another zero could have counted. Its energy hasn't been tested against measurement."], "values": {"unscreened_plasma_energy_of_free_electrons_eV": 6.22, "least_unscreened_plasma_energy_over_polarisations_eV": 6.04, "polarisation_of_plasmon_and_onset": "none, as they are those of the mean ε", "lowest_plasmon_eV": 9.79, "interband_onset_eV": null, "reflectance_percent": {"450 nm": 70, "550 nm": 69, "633 nm": 70, "650 nm": 70}, "permittivity_at_633_nm": {"ε1": -9.4, "ε2": 49}, "dip_in_reflectance": {"wavelength_nm": 520, "reflectance_percent": 69}, "interband_ε2": {"0.5 eV": 72, "0.75 eV": 100, "1 eV": 77, "1.25 eV": 75, "1.5 eV": 65, "2 eV": 47, "3 eV": 30, "5 eV": 7.7}, "plasmonic_quality_−ε1/ε2_at_633_nm": 0.19, "colour_CIELAB": {"L*": 87, "a*": 1, "b*": -1, "C*": 1}, "sunlight_absorbed_by_an_opaque_piece_percent": 28, "daylight_through_a_10_nm_film_percent": 8, "width_of_hyperbolic_range_eV": 0.0, "absorption_of_a_small_sphere_in_water_um2_per_um3": {"400 to 700 nm": 6.3, "700 to 1350 nm": 2.1}, "mean_interband_ε2_from_800_to_2500_nm": 80}, "structure": {"cell": {"a": 3.808, "b": 3.828, "c": 3.879}, "sites": [["Mo", "1a", 0, 0, 0], ["Ru", "1f", 0.5, 0.5, 0], ["Rh", "1g", 0, 0.5, 0.5], ["Ir", "1d", 0.5, 0, 0.5]], "relaxed_in": "r²SCAN", "starting_structure": "a calculated one from the Alexandria database"}, "ground_state": {"method": "r²SCAN", "program": "dft", "energy_above_hull_meV_per_atom": 73, "magnetic_order": "none"}, "notes_on_the_results": {"notes": ["The free electrons' plasma energy is 6.22 eV (6.0 along a, 6.1 along b and 6.5 along c). The mean ε₁ first rises through zero at 0.98 eV, but with an ε₂ of 81 that is too damped to count as a plasmon. The lowest zero that is sharp, or has little loss, is the plasmon at 9.79 eV.", "Up to 8 eV, the mean ε₂ of the transitions between bands has a local peak of 103 at 0.7 eV. It is already over 1 at 0.3 eV, the lowest energy that is looked at, so no onset is given. A clear window, in which it stays under 1 just above the plasmon, is looked for only where the plasmon lies under 5 eV.", "The absorption of a small sphere of it in water has no strong, clear peak between 0.5 and 5 eV, but rises to 33 μm² per μm³ by 5 eV. The sphere's plasmon needs ε₁ near −3.5 and a small ε₂.", "From 0.59 eV to 1.20 eV, ε₁ is negative for one polarisation and positive for another, and that is the widest of several such stretches. But to count as hyperbolic it has to be larger in size than ε₂ in both, and no such range is 0.05 eV wide. Within that stretch it comes nearest at 1.00 eV, where ε is 7.5 + 97i along a, 18 + 83i along b and −21 + 62i along c."]}, "run_times": {"this_property": ["r²SCAN single point with independent-particle optics (4 atoms, 1,024 k-points, 75 bands, k·p interpolation between the k-points): 1.8 min on 4 vCPUs (Intel Xeon)."]}}